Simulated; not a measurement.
{"formula": "CaMn2SnO6", "space_group": "R3", "property": "lattice thermal conductivity", "of": {"temperature_K": 300}, "method": {"name": "the phonons' Boltzmann equation with three-phonon, four-phonon and isotope scattering but none by spins, and wave-like tunnelling between branches, on forces from r²SCAN+U", "program": "The DFT code, phono3py 4.13 and FourPhonon 1.3, with our own scripts for the force constants", "known_error": "In our test of r²SCAN near 300 K on 44 crystals that are bonded in three dimensions, it lay typically 13% above single crystals' measured values and 50% above polycrystals', and one in ten was off by a factor of 2. None of those was a metal or a magnet, or held hydrogen."}, "notes": ["The crystal is taken as perfectly ordered, and any mixing of its elements on one kind of site, as in a solid solution, would usually lower the conductivity, and greatly if their masses differ widely.", "The conductivity is a mean over directions, for the perfect lattice as it is at 0 K, whether or not that survives to this temperature.", "The force constants were fitted to the forces in 142 randomly displaced supercells, with Born charges found by perturbation theory with PBEsol+U, on the crystal as relaxed in that, with a U of 3.9 eV on Mn.", "The forces are those of the ferromagnetic state that was calculated, at 0 K. Heat that the spins carry is left out, and so is their scattering of phonons. That scattering would lower the lattice's part, above all where the spins are disordered. In our test at 300 K, MnF₂, MnO and MnTe, and NiO and Fe₂O₃ with a U, came out at 0.7 to 1.4 times their measured conductivities, but Cr₂O₃ at 3.4 times.", "The strongest bonds set the cubic forces' share, which says little of a loosely held atom.", "The carriers' medians are weighted by the heat that each mode carries, and that of the free path needn't be the product of the other two. These medians follow whichever modes still carry the heat, so more scattering can raise them.", "Branches are counted from the lowest at each wavevector.", "The phonons' mesh has 1,089 wavevectors, and a listed mode's share of the heat is that of all its equivalent wavevectors together. The modes nearest Γ also stand for the longer waves that the mesh misses, so their shares, and those of the lowest frequencies, depend on the mesh.", "Tunnelling between branches is in the conductivity, and is left out of the shares of the heat and of the medians.", "An element's sites are numbered in the order in which the structure lists them.", "The heat capacity and the diffusivity too are the vibrations' alone.", "Wavevectors q are in the reciprocal axes of the conventional cell.", "The values leave out spin–orbit coupling.", "The remaining notes are on the crystal's structure and ground state.", "In our tests on oxides, the gap in r²SCAN with a U missed measured ones by 0.5 eV on average, and was about as often too wide as too narrow.", "r²SCAN+U can choose the wrong magnetic order, or give one to a crystal that really has none."], "values": {"conductivity_W_per_m_K": 7.5, "conductivity_by_axis_W_per_m_K": {"a": 8.2, "b": 8.2, "c": 5.9}, "isotopically_pure_conductivity_W_per_m_K": 7.5, "conductivity_in_100_nm_grains_W_per_m_K": 4.6, "conductivity_by_axis_within_one_100_nm_grain_W_per_m_K": {"a": 5.0, "b": 5.0, "c": 3.8}, "frequency_below_which_heat_is_carried_in_100_nm_grains_cm-1": {"50%": 90, "90%": 203}, "percent_of_heat_by_the_lowest_three_branches_in_100_nm_grains": 79, "lattice_thermal_diffusivity_mm2_per_s": 2.7, "isochoric_heat_capacity_MJ_per_m3_K": 2.77, "heat_carriers": {"median_free_path_nm": 48, "median_speed_km_per_s": 3.5, "median_lifetime_ps": 11, "percent_of_heat_capacity_that_carries_half_the_heat": 0.64}, "frequency_below_which_heat_is_carried_cm-1": {"50%": 68, "90%": 164}, "percent_of_heat_by_frequency_cm-1": {"0 to 25": 3, "25 to 50": 33, "50 to 75": 19, "75 to 100": 20, "100 to 125": 10, "125 to 150": 4, "150 to 175": 4, "175 to 200": 2, "200 to 225": 2, "over 225": 5}, "percent_of_heat_by_branch": {"1": 23, "2": 34, "3": 30, "4": 2, "5": 2, "6": 2, "7 to 30": 7}, "modes_that_carry_the_most_heat": [{"branch": 3, "at": "q = (1/11, 0, 0)", "equivalent_wavevectors": 6, "frequency_cm-1": 49, "speed_km_per_s": 7.3, "lifetime_ps": 44, "percent_of_heat": 10.3}, {"branch": 2, "at": "q = (1/11, 0, 0)", "equivalent_wavevectors": 6, "frequency_cm-1": 26, "speed_km_per_s": 3.9, "lifetime_ps": 63, "percent_of_heat": 4.2}, {"branch": 1, "at": "q = (0, 1/11, 1/3)", "equivalent_wavevectors": 6, "frequency_cm-1": 36, "speed_km_per_s": 3.6, "lifetime_ps": 60, "percent_of_heat": 3.5}, {"branch": 2, "at": "q = (1/11, 1/11, 0)", "equivalent_wavevectors": 6, "frequency_cm-1": 44, "speed_km_per_s": 3.8, "lifetime_ps": 54, "percent_of_heat": 2.8}, {"branch": 2, "at": "q = (1/11, 0, 1/3)", "equivalent_wavevectors": 6, "frequency_cm-1": 37, "speed_km_per_s": 3.6, "lifetime_ps": 47, "percent_of_heat": 2.7}, {"branch": 2, "at": "q = (0, 1/11, 1/3)", "equivalent_wavevectors": 6, "frequency_cm-1": 38, "speed_km_per_s": 3.7, "lifetime_ps": 40, "percent_of_heat": 2.4}, {"branch": 3, "at": "q = (0, 0, 1/3)", "equivalent_wavevectors": 2, "frequency_cm-1": 45, "speed_km_per_s": 5.7, "lifetime_ps": 36, "percent_of_heat": 2.4}, {"branch": 1, "at": "q = (1/11, 0, 0)", "equivalent_wavevectors": 6, "frequency_cm-1": 22, "speed_km_per_s": 3.3, "lifetime_ps": 48, "percent_of_heat": 2.3}], "heat_capacity_weighted_anharmonic_linewidth_percent_of_frequency": 1.7, "cubic_forces_at_classical_thermal_displacements_percent_of_harmonic": 15, "four_phonon_percent_of_heat_carrying_phonons_scattering": 5, "tunnelling_percent_of_conductivity": 4}, "structure": {"cell": {"a": 5.279, "c": 14.462}, "sites": [["Ca", "3a", 0, 0, 0], ["Mn", "3a", 0, 0, 0.213], ["Mn", "3a", 0, 0, 0.7265], ["Sn", "3a", 0, 0, 0.5197], ["O", "9b", 0.0372, 0.365, 0.7952], ["O", "9b", 0.0766, 0.7392, 0.2825]], "relaxed_in": "r²SCAN+U (U = 1.7 eV on Mn)", "starting_structure": "a calculated one from the Alexandria database"}, "ground_state": {"method": "r²SCAN+U", "program": "dft", "energy_above_hull_meV_per_atom": 58, "magnetic_order": "ferromagnetic"}, "notes_on_the_results": {"notes": ["The conductivity would be 5% higher without four-phonon scattering, and unchanged in the relaxation-time approximation.", "Our own correction for the longest sound waves, which phono3py's mesh samples poorly, gives 14% of the conductivity.", "The grains' walls are taken to scatter every phonon. The conductivity in grains includes 0.27 W/(m K) of tunnelling, which was calculated again with the walls' scattering added to the modes' widths. The values by axis within one grain include tunnelling.", "Tunnelling isn't calculated again for the mean values without four-phonon scattering and with one isotope of each element, but is held at 0.27 W/(m K).", "By the fitted force constants, the lowest optical mode at Γ is 171 cm⁻¹, moving the atoms mostly along c, with 49% of its kinetic energy on Mn (31% on Mn2 and 18% on Mn1), 19% on Sn, 18% on O and 15% on Ca; and the lowest mode of the waves that double the cell, at q = (1/2, 0, 1/2), is 85 cm⁻¹, moving the atoms mostly perpendicular to c, with 34% of its kinetic energy on O (22% on O2 and 12% on O1), 29% on Sn, 20% on Mn (11% on Mn1) and 16% on Ca. A mode can be low because its atoms are heavy, so these shares needn't show which atom is held most loosely.", "A separate calculation of its harmonic spectrum, by frozen waves, found no imaginary mode at its own wavevectors."]}, "run_times": {"this_property": ["Drawing of randomly displaced supercells: 2 s on 4 vCPUs (AMD EPYC).", "r²SCAN+U single point, 73 runs (spin-polarised): from 8 s (30 atoms, 18 k-points) to 78 s (50 atoms, 16 k-points) on 16 vCPUs, summing to 26 min.", "r²SCAN+U single point, 71 runs (spin-polarised): from 27 s (30 atoms, 24 k-points) to 3.9 min (50 atoms, 12 k-points) on 4 vCPUs, summing to 75 min.", "r²SCAN+U single point, 2 runs (50 atoms, 18 k-points, spin-polarised): 4 s each on one H100 GPU.", "PBEsol+U single point, 3 runs (10 atoms, spin-polarised): from 6 s (98 k-points) to 21 s (7×7×7 k-mesh) on 4 vCPUs, summing to 45 s.", "PBEsol+U relaxation (10 atoms, 196 k-points, spin-polarised, 6 steps): 8 s on 16 vCPUs (AMD EPYC).", "PBEsol+U single point with band energies, 2 runs (10 atoms, 7×7×7 k-mesh, spin-polarised): 14 s (bands at 15 k-points) and 35 s (bands at 175 k-points) on 4 vCPUs.", "PBEsol+U DFPT permittivity and Born charges with their ground state (10 atoms, 6×6×6 k-mesh, 6×6×6 k-mesh for the field's response in a reduced basis, 10×10×10 k-mesh for the sum of the electric susceptibility, spin-polarised): 4.1 min on 16 vCPUs (AMD EPYC).", "phono3py and FourPhonon, phonon Boltzmann transport with three-phonon scattering and randomly sampled four-phonon processes, after a fit of force constants to given forces (10 atoms, 1,089 three-phonon q-points): 5.3 min on 16 vCPUs (AMD EPYC).", "Together these used 15 vCPU-hours and 7 s of an H100."]}}